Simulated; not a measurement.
{"material": "amorphous Mg₀.₉B₀.₁O₀.₇₆N₀.₁₉ on Ge", "family": "amorphous insulators on silicon, germanium and other cubic channels", "design": {"channel": "Ge", "host": "Mg", "guest": "B", "share": 0.1, "nitrogen": 0.2}, "what": "one periodic stack of amorphous Mg₀.₉B₀.₁O₀.₇₆N₀.₁₉ and Ge(001), with two interfaces", "formula": "Mg77B9Ge88N19O78", "method": "A stack is periodic, with two abrupt interfaces on Ge(001), and has no native oxide, interlayer, hydrogen or fixed charge. The insulator has just enough extra anions to take the electrons of the faces' cut bonds. The insulator was melted and quenched between the faces by the learned potential PET-MAD, with every mass set to 25 u, under restraints that keep the channel whole, its back bonds free of anions, the anions apart and the film unpolarised. Then r²SCAN relaxed it for up to about eight steps at one k-point, with the channel's inner planes held, and lined up the two sides by the potentials at their atoms. The insulator's edges are medians over 6 cells of the glass alone, which PET-MAD quenched and r²SCAN relaxed. They are from PBE0 with 1/ε∞ of exact exchange, in one snapshot of PET-MAD's zero-point and 300 K vibrations. The channel's edges are HSE06's at r²SCAN's lattice, with the valence edge raised as spin–orbit coupling raises r²SCAN's. The code is our DFT code, but for the channel's lattice and spin–orbit shift and the glass's ε∞, which are VASP's.", "check_against_measurements": {"summary": "This method failed its check, against internal photoemission from one group on 12 channels and photoemission from seven groups on silicon. Between channels, a change in the insulator's conduction edge over the channel's valence edge was 0.68 eV off (root mean square), where 0.5 was allowed and predicting no change gives 0.70. A change of insulator was 0.69 eV off for electrons, against 0.64, and 0.87 for holes, against 0.92. Without silica, both were about twice as far off as predicting no change. Against internal photoemission, the conduction edges of insulators other than silica lay 0.5 eV too low on silicon, on average, and 0.5 eV too high on germanium. Barriers for holes were 0.7 eV too high on average, and Al₂O₃'s and HfO₂'s on silicon 0.9 to 2.3 eV too high. Nine of the alloy channels weren't compared, SiGe among them. The channel's gap, which the barrier for electrons subtracts, is unchecked, as are the density, the permittivity and the bonds.", "properties": {}}, "caveats": ["The potential feels no long-range field, and it sets where the ions near the interface end up, and so the interface's dipole. Melting eight pairs again in r²SCAN moved their mean barriers by up to 0.7 eV, and the standard errors leave that out.", "A stack has a gap if r²SCAN gives it over 0.3 eV at its one k-point. The others are averaged in, and the mean is unsound if they are the majority.", "By our own rule, a cell is partly crystallised if its cations' strongest Bragg peak is over half a perfect crystal's. Glassy ones have 0.15 to 0.4 of it, and some lie between.", "The hybrid's gaps of these glasses can miss those of real films by about 2 eV either way. Silica's is 9.9 eV against a measured 8.9 (Afanas'ev and Stesmans, 2000)."], "this_stack": {"electron_barrier_ev": null, "hole_barrier_ev": null, "r2scan_gap_at_one_k_point_ev": 0.045}, "mean_of_all_stacks": {"electron_barrier_ev": null, "hole_barrier_ev": null, "percent_with_a_gap": 40.0}, "partly_crystallised": false, "strongest_bragg_peak_of_the_cations": 0.157, "mean_atom_of_the_channel_faces": {"bonds_to_insulator_anions": 1.875, "bonds_to_insulator_cations": 0.375, "bonds_along_the_face": 0.125, "share_with_under_four_bonds": 0.0}, "largest_force_left_ev_angstrom": 0.085, "quench_ps": 14.1, "structure_from_learned_potential": {"lattice_angstrom": [[11.361, 0.0, 0.0], [0.0, 11.361, 0.0], [0.0, 0.0, 33.167]], "sites_fractional": [["Ge", 0.0364, 0.0191, 0.415], ["Ge", 0.2453, 0.2296, 0.4297], ["Ge", 0.0032, 0.5288, 0.4276], ["Ge", 0.2298, 0.747, 0.4303], ["Ge", 0.5454, 0.0323, 0.4305], ["Ge", 0.7572, 0.2514, 0.4298], ["Ge", 0.5211, 0.5298, 0.43], ["Ge", 0.7397, 0.7568, 0.4298], ["Ge", 0.1271, 0.3779, 0.3906], ["Ge", 0.3894, 0.1281, 0.3877], ["Ge", 0.142, 0.8736, 0.3778], ["Ge", 0.3746, 0.6327, 0.3885], ["Ge", 0.6291, 0.3811, 0.3881], ["Ge", 0.8804, 0.1339, 0.3838], ["Ge", 0.6301, 0.8854, 0.3847], ["Ge", 0.8714, 0.6408, 0.3842], ["Ge", 0.0053, 0.2591, 0.3431], ["Ge", 0.2652, 0.0077, 0.3414], ["Ge", 0.0026, 0.7535, 0.3409], ["Ge", 0.2523, 0.5019, 0.3454], ["Ge", 0.5055, 0.2562, 0.344], ["Ge", 0.7561, 0.0045, 0.3421], ["Ge", 0.5001, 0.7557, 0.3439], ["Ge", 0.7525, 0.5043, 0.3436], ["Ge", 0.125, 0.125, 0.2997], ["Ge", 0.375, 0.375, 0.2997], ["Ge", 0.125, 0.625, 0.2997], ["Ge", 0.375, 0.875, 0.2997], ["Ge", 0.625, 0.125, 0.2997], ["Ge", 0.875, 0.375, 0.2997], ["Ge", 0.625, 0.625, 0.2997], ["Ge", 0.875, 0.875, 0.2997], ["Ge", 0.0, 0.0, 0.2569], ["Ge", 0.25, 0.25, 0.2569], ["Ge", 0.0, 0.5, 0.2569], ["Ge", 0.25, 0.75, 0.2569], ["Ge", 0.5, 0.0, 0.2569], ["Ge", 0.75, 0.25, 0.2569], ["Ge", 0.5, 0.5, 0.2569], ["Ge", 0.75, 0.75, 0.2569], ["Ge", 0.125, 0.375, 0.2141], ["Ge", 0.375, 0.125, 0.2141], ["Ge", 0.125, 0.875, 0.2141], ["Ge", 0.375, 0.625, 0.2141], ["Ge", 0.625, 0.375, 0.2141], ["Ge", 0.875, 0.125, 0.2141], ["Ge", 0.625, 0.875, 0.2141], ["Ge", 0.875, 0.625, 0.2141], ["Ge", 0.0, 0.25, 0.1713], ["Ge", 0.25, 0.0, 0.1713], ["Ge", 0.0, 0.75, 0.1713], ["Ge", 0.25, 0.5, 0.1713], ["Ge", 0.5, 0.25, 0.1713], ["Ge", 0.75, 0.0, 0.1713], ["Ge", 0.5, 0.75, 0.1713], ["Ge", 0.75, 0.5, 0.1713], ["Ge", 0.125, 0.125, 0.1285], ["Ge", 0.375, 0.375, 0.1285], ["Ge", 0.125, 0.625, 0.1285], ["Ge", 0.375, 0.875, 0.1285], ["Ge", 0.625, 0.125, 0.1285], ["Ge", 0.875, 0.375, 0.1285], ["Ge", 0.625, 0.625, 0.1285], ["Ge", 0.875, 0.875, 0.1285], ["Ge", 0.9931, 0.0034, 0.0843], ["Ge", 0.256, 0.2478, 0.0866], ["Ge", 0.9986, 0.5, 0.0861], ["Ge", 0.2526, 0.7507, 0.0861], ["Ge", 0.5013, 0.9966, 0.087], ["Ge", 0.7482, 0.2569, 0.0836], ["Ge", 0.4942, 0.5017, 0.0819], ["Ge", 0.748, 0.7571, 0.0861], ["Ge", 0.1369, 0.3805, 0.0469], ["Ge", 0.3835, 0.1222, 0.0446], ["Ge", 0.1218, 0.8719, 0.0461], ["Ge", 0.3706, 0.6352, 0.0384], ["Ge", 0.6195, 0.3734, 0.0373], ["Ge", 0.8759, 0.1382, 0.0387], ["Ge", 0.6268, 0.8839, 0.0421], ["Ge", 0.8709, 0.6295, 0.0459], ["Ge", 0.034, 0.2511, 0.0001], ["Ge", 0.2362, 0.0121, 0.0056], ["Ge", 0.0248, 0.7202, 0.0038], ["Ge", 0.2249, 0.5195, 0.9976], ["Ge", 0.5267, 0.2054, 0.9964], ["Ge", 0.7111, 0.0493, 0.0001], ["Ge", 0.5191, 0.7463, 0.9965], ["Ge", 0.7252, 0.5357, 0.0017], ["O", 0.6051, 0.0245, 0.8937], ["O", 0.7525, 0.7797, 0.9101], ["O", 0.4155, 0.7961, 0.8566], ["Mg", 0.4798, 0.7599, 0.5866], ["Mg", 0.4129, 0.8465, 0.4962], ["O", 0.3338, 0.6133, 0.5758], ["O", 0.6473, 0.2821, 0.9007], ["Mg", 0.2277, 0.8709, 0.6463], ["Mg", 0.3036, 0.8947, 0.8272], ["Mg", 0.1876, 0.508, 0.5662], ["Mg", 0.4313, 0.4704, 0.6967], ["Mg", 0.966, 0.4862, 0.9415], ["Mg", 0.9632, 0.9157, 0.6479], ["Mg", 0.5394, 0.6778, 0.7413], ["N", 0.5217, 0.7101, 0.5198], ["O", 0.5009, 0.1922, 0.6358], ["Mg", 0.1286, 0.4381, 0.8693], ["O", 0.2152, 0.7487, 0.8111], ["Mg", 0.3763, 0.5538, 0.9158], ["O", 0.2876, 0.0035, 0.782], ["Mg", 0.6317, 0.8049, 0.67], ["Mg", 0.0395, 0.7407, 0.7995], ["B", 0.819, 0.4261, 0.4866], ["Mg", 0.9768, 0.53, 0.5333], ["Mg", 0.85, 0.8834, 0.7342], ["Mg", 0.0955, 0.1008, 0.6849], ["Mg", 0.2826, 0.6692, 0.7639], ["O", 0.9331, 0.797, 0.6885], ["Mg", 0.7378, 0.6896, 0.7887], ["O", 0.0347, 0.3326, 0.9561], ["O", 0.6285, 0.7297, 0.6147], ["Mg", 0.4098, 0.4688, 0.5952], ["O", 0.2701, 0.6973, 0.9143], ["Mg", 0.6083, 0.9711, 0.75], ["O", 0.5154, 0.6153, 0.683], ["N", 0.1357, 0.4378, 0.7146], ["O", 0.0015, 0.9313, 0.4566], ["Mg", 0.7059, 0.1717, 0.5106], ["Mg", 0.7122, 0.9849, 0.5958], ["O", 0.0316, 0.3417, 0.8346], ["Mg", 0.3865, 0.1337, 0.8016], ["Mg", 0.6989, 0.1725, 0.7984], ["Mg", 0.5497, 0.6991, 0.8448], ["Mg", 0.5208, 0.4496, 0.7831], ["Mg", 0.8171, 0.7854, 0.856], ["Mg", 0.7686, 0.0791, 0.6881], ["N", 0.2453, 0.8156, 0.4796], ["O", 0.0002, 0.8009, 0.9599], ["Mg", 0.135, 0.0506, 0.9274], ["Mg", 0.5461, 0.2116, 0.7203], ["Mg", 0.2601, 0.731, 0.5423], ["Mg", 0.1193, 0.009, 0.7623], ["Mg", 0.8923, 0.036, 0.7948], ["O", 0.8397, 0.3963, 0.7342], ["Mg", 0.6936, 0.6155, 0.9226], ["N", 0.7696, 0.0486, 0.7475], ["N", 0.6176, 0.6339, 0.9799], ["Mg", 0.7978, 0.707, 0.6103], ["N", 0.0139, 0.5625, 0.8873], ["N", 0.7029, 0.7653, 0.7292], ["O", 0.292, 0.4907, 0.8652], ["Mg", 0.3419, 0.3323, 0.8451], ["O", 0.7445, 0.4851, 0.5117], ["Mg", 0.341, 0.2685, 0.6594], ["O", 0.0198, 0.8844, 0.5291], ["Mg", 0.2168, 0.2744, 0.5246], ["Mg", 0.1893, 0.5288, 0.6588], ["Mg", 0.4903, 0.0088, 0.6539], ["O", 0.3959, 0.7777, 0.7354], ["O", 0.4105, 0.8549, 0.6419], ["Mg", 0.9691, 0.2697, 0.5423], ["Mg", 0.4696, 0.2125, 0.5757], ["Mg", 0.6883, 0.3854, 0.5615], ["Mg", 0.7819, 0.394, 0.6793], ["O", 0.6743, 0.8144, 0.8256], ["O", 0.9026, 0.6262, 0.5745], ["Mg", 0.0977, 0.7005, 0.9201], ["O", 0.9334, 0.3272, 0.6583], ["O", 0.6361, 0.3494, 0.7482], ["O", 0.2743, 0.2726, 0.7946], ["Mg", 0.8661, 0.2105, 0.6198], ["Mg", 0.4443, 0.3491, 0.5067], ["Mg", 0.0086, 0.1982, 0.8725], ["Mg", 0.6316, 0.8907, 0.9275], ["N", 0.7844, 0.0277, 0.5354], ["Mg", 0.5168, 0.1678, 0.8997], ["O", 0.0052, 0.1672, 0.5879], ["Mg", 0.8896, 0.4481, 0.8354], ["O", 0.4849, 0.0399, 0.7124], ["Mg", 0.8309, 0.6619, 0.6993], ["O", 0.8663, 0.8687, 0.6008], ["B", 0.6234, 0.204, 0.6388], ["O", 0.8028, 0.5096, 0.9567], ["B", 0.1099, 0.5395, 0.7331], ["Mg", 0.6485, 0.9148, 0.5157], ["O", 0.2114, 0.7004, 0.6661], ["N", 0.4631, 0.5117, 0.482], ["Mg", 0.2836, 0.6695, 0.8565], ["O", 0.0945, 0.4705, 0.6142], ["O", 0.3792, 0.1568, 0.8623], ["Mg", 0.6259, 0.9754, 0.8385], ["O", 0.0416, 0.0868, 0.8195], ["O", 0.2998, 0.4456, 0.9575], ["Mg", 0.0075, 0.7708, 0.5746], ["Mg", 0.0679, 0.7596, 0.4913], ["N", 0.0955, 0.5948, 0.9784], ["O", 0.0981, 0.6474, 0.4455], ["Mg", 0.6925, 0.6468, 0.5021], ["O", 0.8545, 0.2506, 0.8966], ["N", 0.2361, 0.9903, 0.876], ["Mg", 0.0797, 0.301, 0.6251], ["Mg", 0.3393, 0.9462, 0.7295], ["O", 0.1497, 0.1425, 0.9842], ["O", 0.1446, 0.1092, 0.4433], ["Mg", 0.3783, 0.7224, 0.6788], ["O", 0.6536, 0.1384, 0.4498], ["Mg", 0.1392, 0.9902, 0.4957], ["O", 0.3581, 0.8707, 0.5539], ["O", 0.551, 0.0754, 0.7954], ["Mg", 0.2808, 0.3689, 0.7475], ["O", 0.5762, 0.4523, 0.5985], ["Mg", 0.7805, 0.0937, 0.8969], ["O", 0.16, 0.1175, 0.532], ["O", 0.7781, 0.0657, 0.8376], ["O", 0.6942, 0.1743, 0.6073], ["Mg", 0.1063, 0.2324, 0.7963], ["O", 0.6744, 0.2375, 0.675], ["B", 0.7543, 0.3607, 0.7611], ["N", 0.1734, 0.9446, 0.701], ["O", 0.5778, 0.267, 0.5324], ["O", 0.0716, 0.1809, 0.7384], ["O", 0.3373, 0.4404, 0.6478], ["N", 0.0982, 0.6459, 0.7484], ["Mg", 0.9163, 0.4856, 0.6154], ["O", 0.5028, 0.3522, 0.8289], ["O", 0.4397, 0.2183, 0.9518], ["O", 0.5442, 0.5785, 0.8908], ["N", 0.9986, 0.7819, 0.8688], ["Mg", 0.9536, 0.0033, 0.5691], ["O", 0.5463, 0.9467, 0.5675], ["O", 0.763, 0.9918, 0.9534], ["O", 0.4875, 0.8321, 0.9531], ["O", 0.5186, 0.9637, 0.4773], ["O", 0.3119, 0.278, 0.4743], ["O", 0.3724, 0.0652, 0.5816], ["Mg", 0.0615, 0.9505, 0.8583], ["O", 0.6613, 0.9696, 0.6539], ["N", 0.7657, 0.7982, 0.4811], ["Mg", 0.9939, 0.323, 0.7164], ["B", 0.4244, 0.9657, 0.5682], ["O", 0.1978, 0.1863, 0.6424], ["N", 0.8139, 0.3019, 0.4782], ["O", 0.38, 0.5196, 0.7521], ["O", 0.7674, 0.4371, 0.878], ["O", 0.9712, 0.0286, 0.9038], ["O", 0.3485, 0.3405, 0.5581], ["B", 0.9682, 0.6544, 0.8608], ["O", 0.9204, 0.0767, 0.6606], ["Mg", 0.2641, 0.2765, 0.9451], ["O", 0.9177, 0.5005, 0.4746], ["B", 0.4824, 0.6112, 0.5035], ["O", 0.7814, 0.331, 0.7996], ["B", 0.2666, 0.1149, 0.8769], ["O", 0.1042, 0.9203, 0.6074], ["Mg", 0.8928, 0.8832, 0.9279], ["Mg", 0.3437, 0.857, 0.9145], ["Mg", 0.1804, 0.0834, 0.5906], ["O", 0.6439, 0.6267, 0.4414], ["Mg", 0.5963, 0.4278, 0.8683], ["O", 0.2576, 0.9552, 0.958], ["B", 0.7606, 0.3234, 0.893], ["O", 0.4054, 0.3034, 0.7123], ["O", 0.8558, 0.3579, 0.5757], ["Mg", 0.0977, 0.7795, 0.7073], ["N", 0.7922, 0.5574, 0.6534], ["O", 0.1083, 0.6543, 0.5381], ["Mg", 0.8779, 0.9263, 0.4968], ["O", 0.5872, 0.6048, 0.7937], ["N", 0.1912, 0.207, 0.8942], ["N", 0.8892, 0.6355, 0.8245], ["O", 0.0904, 0.3915, 0.5325], ["Mg", 0.6215, 0.5689, 0.6376], ["O", 0.9824, 0.8917, 0.7739]]}, "structure_after_r2scan": {"lattice_angstrom": [[11.361, 0.0, 0.0], [0.0, 11.361, 0.0], [0.0, 0.0, 33.167]], "sites_fractional": [["Ge", 0.0327, 0.0216, 0.4161], ["Ge", 0.2449, 0.2255, 0.4276], ["Ge", 0.9968, 0.5134, 0.4284], ["Ge", 0.2207, 0.7364, 0.432], ["Ge", 0.5386, 0.0197, 0.4292], ["Ge", 0.7542, 0.2352, 0.4309], ["Ge", 0.5175, 0.5184, 0.4271], ["Ge", 0.7377, 0.7419, 0.427], ["Ge", 0.1262, 0.3728, 0.3901], ["Ge", 0.3868, 0.1218, 0.3866], ["Ge", 0.1347, 0.8694, 0.3805], ["Ge", 0.3706, 0.6285, 0.3885], ["Ge", 0.6287, 0.3696, 0.3886], ["Ge", 0.8784, 0.1303, 0.3828], ["Ge", 0.6293, 0.8771, 0.3839], ["Ge", 0.8712, 0.6281, 0.3836], ["Ge", 0.0035, 0.257, 0.3424], ["Ge", 0.2594, 0.0008, 0.3418], ["Ge", 0.9998, 0.7491, 0.3412], ["Ge", 0.2488, 0.5001, 0.3446], ["Ge", 0.5035, 0.2511, 0.3432], ["Ge", 0.7533, 0.0012, 0.3416], ["Ge", 0.4965, 0.7522, 0.3434], ["Ge", 0.7479, 0.4975, 0.3431], ["Ge", 0.125, 0.125, 0.2997], ["Ge", 0.375, 0.375, 0.2997], ["Ge", 0.125, 0.625, 0.2997], ["Ge", 0.375, 0.875, 0.2997], ["Ge", 0.625, 0.125, 0.2997], ["Ge", 0.875, 0.375, 0.2997], ["Ge", 0.625, 0.625, 0.2997], ["Ge", 0.875, 0.875, 0.2997], ["Ge", 0.0, 0.0, 0.2569], ["Ge", 0.25, 0.25, 0.2569], ["Ge", 0.0, 0.5, 0.2569], ["Ge", 0.25, 0.75, 0.2569], ["Ge", 0.5, 0.0, 0.2569], ["Ge", 0.75, 0.25, 0.2569], ["Ge", 0.5, 0.5, 0.2569], ["Ge", 0.75, 0.75, 0.2569], ["Ge", 0.125, 0.375, 0.2141], ["Ge", 0.375, 0.125, 0.2141], ["Ge", 0.125, 0.875, 0.2141], ["Ge", 0.375, 0.625, 0.2141], ["Ge", 0.625, 0.375, 0.2141], ["Ge", 0.875, 0.125, 0.2141], ["Ge", 0.625, 0.875, 0.2141], ["Ge", 0.875, 0.625, 0.2141], ["Ge", 0.0, 0.25, 0.1713], ["Ge", 0.25, 0.0, 0.1713], ["Ge", 0.0, 0.75, 0.1713], ["Ge", 0.25, 0.5, 0.1713], ["Ge", 0.5, 0.25, 0.1713], ["Ge", 0.75, 0.0, 0.1713], ["Ge", 0.5, 0.75, 0.1713], ["Ge", 0.75, 0.5, 0.1713], ["Ge", 0.125, 0.125, 0.1285], ["Ge", 0.375, 0.375, 0.1285], ["Ge", 0.125, 0.625, 0.1285], ["Ge", 0.375, 0.875, 0.1285], ["Ge", 0.625, 0.125, 0.1285], ["Ge", 0.875, 0.375, 0.1285], ["Ge", 0.625, 0.625, 0.1285], ["Ge", 0.875, 0.875, 0.1285], ["Ge", 0.9927, 0.002, 0.0844], ["Ge", 0.2548, 0.2471, 0.0871], ["Ge", 0.9976, 0.5002, 0.0865], ["Ge", 0.251, 0.7504, 0.0864], ["Ge", 0.5006, 0.9964, 0.0872], ["Ge", 0.748, 0.2541, 0.0836], ["Ge", 0.4938, 0.4995, 0.0822], ["Ge", 0.7471, 0.7566, 0.0861], ["Ge", 0.1305, 0.3744, 0.0473], ["Ge", 0.3788, 0.1194, 0.0447], ["Ge", 0.118, 0.8681, 0.0457], ["Ge", 0.3638, 0.6275, 0.0391], ["Ge", 0.6149, 0.3676, 0.0377], ["Ge", 0.8701, 0.13, 0.038], ["Ge", 0.6208, 0.8787, 0.0418], ["Ge", 0.8673, 0.626, 0.0457], ["Ge", 0.0305, 0.242, 0.0008], ["Ge", 0.2351, 0.005, 0.0058], ["Ge", 0.0195, 0.7165, 0.0041], ["Ge", 0.217, 0.5105, 0.9986], ["Ge", 0.518, 0.2017, 0.996], ["Ge", 0.7001, 0.046, 0.0002], ["Ge", 0.5117, 0.7357, 0.9984], ["Ge", 0.7212, 0.5273, 0.0034], ["O", 0.5791, 0.0042, 0.8941], ["O", 0.7464, 0.7705, 0.9135], ["O", 0.4026, 0.7765, 0.8556], ["Mg", 0.4784, 0.6973, 0.5763], ["Mg", 0.3996, 0.8378, 0.4984], ["O", 0.3329, 0.5849, 0.5694], ["O", 0.6398, 0.2533, 0.8988], ["Mg", 0.2183, 0.8547, 0.6457], ["Mg", 0.2911, 0.8724, 0.8245], ["Mg", 0.1856, 0.4778, 0.5613], ["Mg", 0.4142, 0.4514, 0.6959], ["Mg", 0.9587, 0.4755, 0.9442], ["Mg", 0.9516, 0.8991, 0.6479], ["Mg", 0.5226, 0.6627, 0.7406], ["N", 0.5218, 0.7, 0.5144], ["O", 0.4869, 0.195, 0.6318], ["Mg", 0.1137, 0.4202, 0.8699], ["O", 0.2005, 0.7265, 0.8113], ["Mg", 0.3659, 0.5381, 0.9165], ["O", 0.2698, 0.9808, 0.7795], ["Mg", 0.5852, 0.8071, 0.6656], ["Mg", 0.0284, 0.7224, 0.797], ["B", 0.8112, 0.4062, 0.4865], ["Mg", 0.9632, 0.4956, 0.5401], ["Mg", 0.8333, 0.8713, 0.7333], ["Mg", 0.0804, 0.0867, 0.6825], ["Mg", 0.2662, 0.6453, 0.7642], ["O", 0.9145, 0.7817, 0.6886], ["Mg", 0.718, 0.6796, 0.7886], ["O", 0.0357, 0.3241, 0.9563], ["O", 0.6133, 0.7208, 0.6134], ["Mg", 0.4029, 0.4433, 0.5934], ["O", 0.2613, 0.6825, 0.9146], ["Mg", 0.5918, 0.9523, 0.7478], ["O", 0.498, 0.5966, 0.6831], ["N", 0.1209, 0.4221, 0.7113], ["O", 0.9928, 0.9471, 0.4597], ["Mg", 0.6899, 0.1468, 0.5106], ["Mg", 0.696, 0.9364, 0.593], ["O", 0.0172, 0.3254, 0.8348], ["Mg", 0.3668, 0.1109, 0.7992], ["Mg", 0.6775, 0.1478, 0.7972], ["Mg", 0.5346, 0.6758, 0.8449], ["Mg", 0.5061, 0.431, 0.7827], ["Mg", 0.8019, 0.7714, 0.8589], ["Mg", 0.7489, 0.066, 0.6858], ["N", 0.2317, 0.798, 0.4827], ["O", 0.996, 0.7943, 0.9588], ["Mg", 0.129, 0.032, 0.9281], ["Mg", 0.5275, 0.1963, 0.718], ["Mg", 0.2458, 0.7096, 0.5434], ["Mg", 0.1027, 0.99, 0.7589], ["Mg", 0.8744, 0.0188, 0.7953], ["O", 0.8233, 0.3641, 0.7327], ["Mg", 0.682, 0.606, 0.925], ["N", 0.7531, 0.0352, 0.7465], ["N", 0.6129, 0.6252, 0.9822], ["Mg", 0.7833, 0.6878, 0.6111], ["N", 0.0045, 0.5515, 0.8887], ["N", 0.6781, 0.7614, 0.7295], ["O", 0.2774, 0.4726, 0.8661], ["Mg", 0.3283, 0.3162, 0.8434], ["O", 0.7282, 0.4624, 0.5082], ["Mg", 0.3223, 0.2554, 0.6558], ["O", 0.0053, 0.8589, 0.5291], ["Mg", 0.2118, 0.2444, 0.5222], ["Mg", 0.1744, 0.5103, 0.655], ["Mg", 0.4691, 0.0098, 0.6505], ["O", 0.3746, 0.7555, 0.7364], ["O", 0.4033, 0.8456, 0.653], ["Mg", 0.9492, 0.2513, 0.535], ["Mg", 0.4534, 0.1817, 0.5721], ["Mg", 0.6788, 0.3654, 0.5626], ["Mg", 0.7666, 0.3751, 0.6779], ["O", 0.6596, 0.791, 0.8291], ["O", 0.8902, 0.6104, 0.5762], ["Mg", 0.0931, 0.6846, 0.9234], ["O", 0.92, 0.3126, 0.6536], ["O", 0.6178, 0.3258, 0.7488], ["O", 0.2572, 0.2537, 0.7937], ["Mg", 0.8538, 0.1898, 0.6174], ["Mg", 0.4382, 0.3376, 0.5056], ["Mg", 0.9963, 0.1756, 0.8727], ["Mg", 0.6195, 0.8782, 0.9295], ["N", 0.7682, 0.0027, 0.5359], ["Mg", 0.4963, 0.1511, 0.8992], ["O", 0.9874, 0.1459, 0.581], ["Mg", 0.8698, 0.4172, 0.832], ["O", 0.4706, 0.0278, 0.7107], ["Mg", 0.8008, 0.6562, 0.6981], ["O", 0.8531, 0.8473, 0.6018], ["B", 0.6082, 0.2138, 0.6362], ["O", 0.795, 0.4991, 0.9573], ["B", 0.095, 0.5234, 0.7301], ["Mg", 0.6367, 0.8871, 0.5117], ["O", 0.1958, 0.6825, 0.663], ["N", 0.4595, 0.4989, 0.4792], ["Mg", 0.269, 0.6511, 0.8569], ["O", 0.0833, 0.4543, 0.6094], ["O", 0.3643, 0.1404, 0.86], ["Mg", 0.6019, 0.9509, 0.8391], ["O", 0.0235, 0.0715, 0.8194], ["O", 0.2885, 0.4346, 0.9583], ["Mg", 0.9957, 0.7492, 0.5759], ["Mg", 0.0538, 0.7277, 0.494], ["N", 0.0873, 0.5875, 0.9797], ["O", 0.0902, 0.6344, 0.4453], ["Mg", 0.6923, 0.6259, 0.4981], ["O", 0.8461, 0.2289, 0.897], ["N", 0.2268, 0.9719, 0.8745], ["Mg", 0.0636, 0.284, 0.6162], ["Mg", 0.3248, 0.9257, 0.7258], ["O", 0.1459, 0.1337, 0.9845], ["O", 0.1417, 0.1118, 0.4424], ["Mg", 0.3592, 0.7006, 0.68], ["O", 0.6494, 0.1217, 0.4493], ["Mg", 0.1319, 0.9622, 0.4978], ["O", 0.3527, 0.8361, 0.5589], ["O", 0.531, 0.048, 0.7952], ["Mg", 0.2617, 0.347, 0.7454], ["O", 0.5673, 0.4656, 0.592], ["Mg", 0.7457, 0.0853, 0.8957], ["O", 0.1848, 0.0818, 0.5329], ["O", 0.7562, 0.0417, 0.8378], ["O", 0.6835, 0.2182, 0.6046], ["Mg", 0.0877, 0.2152, 0.7951], ["O", 0.6551, 0.2246, 0.6748], ["B", 0.7376, 0.3333, 0.7599], ["N", 0.1523, 0.9274, 0.6988], ["O", 0.5638, 0.2457, 0.531], ["O", 0.0573, 0.1657, 0.7365], ["O", 0.3256, 0.4267, 0.6454], ["N", 0.0838, 0.6284, 0.7469], ["Mg", 0.9035, 0.4701, 0.6168], ["O", 0.4897, 0.339, 0.83], ["O", 0.4291, 0.2115, 0.9515], ["O", 0.5355, 0.56, 0.8924], ["N", 0.9859, 0.7615, 0.8635], ["Mg", 0.9328, 0.9797, 0.5687], ["O", 0.5374, 0.9262, 0.563], ["O", 0.7476, 0.9892, 0.9524], ["O", 0.4778, 0.8136, 0.9534], ["O", 0.5066, 0.9492, 0.4753], ["O", 0.3083, 0.2689, 0.4731], ["O", 0.3715, 0.0261, 0.5921], ["Mg", 0.0508, 0.9349, 0.8569], ["O", 0.6414, 0.968, 0.6486], ["N", 0.7636, 0.78, 0.4785], ["Mg", 0.9804, 0.3066, 0.7123], ["B", 0.4195, 0.931, 0.5725], ["O", 0.179, 0.1717, 0.6386], ["N", 0.8144, 0.2792, 0.4799], ["O", 0.363, 0.4965, 0.7518], ["O", 0.7569, 0.4139, 0.8773], ["O", 0.9698, 0.0082, 0.9043], ["O", 0.3386, 0.3171, 0.5571], ["B", 0.9559, 0.6353, 0.8605], ["O", 0.9033, 0.0614, 0.6581], ["Mg", 0.2467, 0.2654, 0.9457], ["O", 0.9104, 0.4833, 0.4752], ["B", 0.4794, 0.6001, 0.4992], ["O", 0.7658, 0.305, 0.7988], ["B", 0.2548, 0.0975, 0.8755], ["O", 0.0915, 0.8988, 0.6069], ["Mg", 0.8791, 0.8828, 0.9321], ["Mg", 0.3377, 0.8418, 0.9142], ["Mg", 0.1688, 0.0568, 0.5903], ["O", 0.6425, 0.6121, 0.4379], ["Mg", 0.5854, 0.4082, 0.8697], ["O", 0.255, 0.9449, 0.9583], ["B", 0.7524, 0.3009, 0.8924], ["O", 0.3848, 0.2841, 0.7095], ["O", 0.8594, 0.3614, 0.5687], ["Mg", 0.0811, 0.759, 0.7047], ["N", 0.7757, 0.541, 0.6543], ["O", 0.0979, 0.6265, 0.5394], ["Mg", 0.8678, 0.9109, 0.4958], ["O", 0.5728, 0.5869, 0.7927], ["N", 0.18, 0.1865, 0.8944], ["N", 0.8734, 0.6176, 0.8263], ["O", 0.0859, 0.3593, 0.5305], ["Mg", 0.6065, 0.5582, 0.6384], ["O", 0.9638, 0.8743, 0.7742]]}, "definitions": "The barrier for holes is the channel's valence edge less the insulator's, and that for electrons is the insulator's conduction edge less the channel's. By our own rule, the glass's valence edge passes over one filled level for every 20 anions, which in oxides usually puts it 0.2 to 0.7 eV under the highest, and with nitrogen can put it further. Its conduction edge passes over up to as many empty levels that are spread over fewer than ten atoms.", "notes_on_the_results": {"why_null": "Most of this design's stacks have no gap, so charge can cross their interfaces and pin the line-up. The mean barriers are left null, as are those of each stack with no gap."}, "run_times": ["r²SCAN and HSE06 on the channel's crystal in our DFT code (8 atoms): 44 s on 16 vCPUs (Intel Xeon).", "melt, quench and vibrations of the glass with PET-MAD, 6 runs (135 atoms): 2,347 to 3,292 s each on 4 vCPUs (AMD EPYC, Intel Xeon).", "r²SCAN relaxation of the glass in our DFT code, 6 runs (135 atoms): 125 to 458 s each on 16 vCPUs (AMD EPYC, Intel Xeon).", "levels of the glass in our DFT code, once with HSE06 and twice with dielectric-dependent PBE0, 6 runs (135 atoms): 341 to 858 s each on 16 vCPUs (AMD EPYC, Intel Xeon).", "melt and quench of the insulator on the channel with PET-MAD, 10 runs (271 atoms): 1,318 to 2,472 s each on 16 vCPUs (AMD EPYC).", "r²SCAN relaxation of the stack in our DFT code, 10 runs (271 atoms): 247 to 940 s each on 16 vCPUs (AMD EPYC, Intel Xeon)."]}